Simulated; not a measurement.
{"reaction": "Ta(NEtMe)5 + HF → TaF(NEtMe)4 + HNEtMe", "what": "Exchange of NEtMe in pentakis(ethylmethylamido)tantalum with HF, in the gas", "ligands": {"NEtMe": "ethylmethylamido"}, "about": "Each species is calculated as one uncharged molecule in vacuum, in its lowest form found, whatever its form in a real solid, liquid or vapour. Molecules are chosen to fill series, and some have never been made.", "series": ["Exchange of X in TaX5 with HF, in the gas", "Exchange of NEtMe in Ta(NEtMe)5 with a co-reactant, in the gas"], "method": {"program": "The DFT code, in Gaussian basis sets, with all electrons and scalar relativity (X2C).", "structures": "Shapes, conformers and spins were searched with the learned potential OrbMol-v2. The lowest few of each spin were then relaxed in PBE0-D3(BJ), which also gave the harmonic vibrations. That used x2c-TZVPPall on C and H, and the energies' basis on other atoms.", "energies": "Single points on those structures, each with a search for lower electronic states, in x2c-TZVPPall (quadruple zeta from K on) with added diffuse functions, and with no counterpoise correction. Open shells are unrestricted, and so is a singlet where that lowers it. Each species has the spin that is lowest in ωB97M-V, which is the main method. ωB97M(2) is a double hybrid.", "thermal_terms": "An ideal gas at 1 bar, of rigid rotors with PBE0-D3(BJ)'s unscaled harmonic vibrations. The entropy of modes under about 100 cm⁻¹ is damped by Grimme's formula. Only one conformer counts, so entropies and free energies of floppy molecules are rough. All the methods share these terms, and the spin–orbit shift.", "charges_and_bond_orders": "Intrinsic charges and spin populations come from the DFT code's own form of intrinsic atomic orbitals, and bond orders are Wiberg–Mayer indices in similar orbitals.", "spin_orbit_coupling": "Its shift is that of self-consistent two-component PBE0, in a triple-zeta basis with spin–orbit core potentials on heavy atoms. A light degenerate radical has its first-order lowering instead, and a free F, Cl or Br atom has its hydride's shift plus that lowering (an atom's from the DFT code's built-in PBE atom)."}, "check_against_measurements": "This reaction counts as unchecked, as the check had too few cases like it. On 30 measured exchange enthalpies (nearly all the mean, per ligand, of replacing all of a centre's halides, methyls or hydrides with HF or water), ωB97M-V is off by a mean of 5 kJ/mol (11%), and passes the marks that were set beforehand.", "check_of_the_search": "Of 139 random reactions that were searched again, with 2.5 times the effort and other random starts, 0 of 263 species and 2 of 32 saddles came out over 4 kJ/mol lower. The largest fall in a barrier was 41 kJ/mol (13%). The reaction enthalpies moved by a mean of 0.1 kJ/mol (0.04%). That leaves out 1 whose repeat hadn't ended.", "products_less_reactants": {"enthalpy_at_298_K_kJ_per_mol": {"ωB97M-V": -118.2, "PBE0-D3(BJ)": -114.7, "r²SCAN-D4": -125.4, "ωB97M(2)": -110.1}, "agreement": "The 4 values agree on its sign. They span 15 kJ/mol, or 13% of ωB97M-V's.", "its_parts_kJ_per_mol": {"ωB97M-V electronic energy": -123.4, "spin–orbit shift": 0.3, "PBE0-D3(BJ) zero-point energy": 7.5, "heating to 298 K": -2.6}, "PBE0-D3(BJ)_entropy_at_298_K_J_per_mol_K": 65, "ωB97M-V_Gibbs_energy_at_1_bar_kJ_per_mol": {"298 K": -138, "500 K": -150, "700 K": -162}, "D3(BJ)_dispersion's_part_of_PBE0's_value_kJ_per_mol": 32.5}, "barrier": {"path": "One step, in the reactant's spin, in which one molecule of the co-reactant binds to the centre, and passes a hydrogen to the leaving ligand's donor atom. No other mechanism was searched, and one may be faster. Any complex of the two reactants isn't calculated here. Where a Lewis acid meets a base such as NH3 or H2O, the barrier from their complex can be higher by 100 kJ/mol or more.", "search": "It's the lowest found in 48 tries with the learned potential OrbMol-v2, refined in PBE0-D3(BJ). It was followed downhill to both sides in PBE0-D3(BJ) too.", "check_against_measurements": "This kind of step is unchecked, as the check had no such case. A check on 9 measured activation energies (of β-hydride elimination from alkyls of B, Al and Ga, and of the decay of SiH4, Si2H6 and GeH4) missed its marks, as only 5 gave a saddle in PBE0. With ωB97M-V added for such saddles, 9 of the same cases give one, and ωB97M-V is off by a mean of 10 kJ/mol (6.3%), and most on Si2H6, whose saddle lies under its products. Its changes between like molecules are 83% off, and too few are clear for a verdict.", "notes": ["The saddle lies below the separate reactants, which first bind to each other."], "from_the_separate_reactants_to_the_saddle_without_tunnelling": {"enthalpy_at_298_K_kJ_per_mol": {"ωB97M-V": -21.0, "PBE0-D3(BJ)": -22.5, "r²SCAN-D4": -32.5, "ωB97M(2)": -20.4}, "agreement": "The 4 values agree on its sign. They span 12 kJ/mol, or 58% of ωB97M-V's.", "its_parts_kJ_per_mol": {"ωB97M-V electronic energy": -22.6, "spin–orbit shift": 0.1, "PBE0-D3(BJ) zero-point energy": 9.1, "heating to 298 K": -7.6}, "PBE0-D3(BJ)_entropy_at_298_K_J_per_mol_K": -170, "ωB97M-V_Gibbs_energy_at_1_bar_kJ_per_mol": {"298 K": 30, "500 K": 64, "700 K": 98}, "D3(BJ)_dispersion's_part_of_PBE0's_value_kJ_per_mol": -9.8}, "saddle_in_PBE0-D3(BJ)": {"imaginary_wavenumber_cm⁻¹": 207, "breaking": [{"bond": "F–H", "length_Å": 1.182, "order": 0.34}, {"bond": "Ta–N", "length_Å": 2.225, "order": 0.55}], "forming": [{"bond": "N–H", "length_Å": 1.217, "order": 0.48}, {"bond": "Ta–F", "length_Å": 2.948, "order": 0.06}], "moving_hydrogen's_intrinsic_charge_e": 0.36, "centre's_intrinsic_charge_e": 1.55, "atoms_Å": "Ta 0.000 0.000 0.000; C 1.455 3.388 -1.147; C 2.261 2.113 -0.991; N 1.827 1.265 0.121; C 2.404 1.752 1.375; H 0.403 3.166 -1.337; H 1.828 3.978 -1.986; H 1.512 4.015 -0.255; H 3.318 2.367 -0.842; H 2.207 1.524 -1.904; H 3.494 1.664 1.331; H 2.046 1.153 2.209; H 2.155 2.796 1.569; C -0.311 0.063 4.120; C -1.126 0.170 2.838; N -0.447 0.899 1.776; C -0.437 2.314 2.062; H -0.090 1.042 4.547; H 0.634 -0.448 3.932; H -0.863 -0.507 4.871; H -2.087 0.656 3.070; H -1.368 -0.833 2.486; H 0.159 2.564 2.947; H -1.454 2.688 2.250; H -0.034 2.878 1.222; C 0.486 -2.308 -3.229; C 1.267 -1.221 -2.505; N 0.420 -0.156 -1.977; C 0.016 0.754 -3.020; H -0.189 -2.817 -2.538; H 1.170 -3.055 -3.638; H -0.106 -1.916 -4.058; H 2.006 -0.783 -3.192; H 1.842 -1.655 -1.689; H -0.638 1.533 -2.628; H -0.529 0.243 -3.824; H 0.879 1.244 -3.491; C 1.693 -3.575 1.070; C 0.880 -2.396 1.572; N -0.061 -1.861 0.597; C -1.141 -2.774 0.300; H 2.375 -3.909 1.854; H 2.289 -3.269 0.212; H 1.064 -4.424 0.797; H 0.312 -2.682 2.470; H 1.573 -1.605 1.861; H -0.774 -3.697 -0.159; H -1.858 -2.325 -0.383; H -1.676 -3.050 1.220; C -2.884 2.649 -0.558; C -2.846 1.266 0.074; N -1.887 0.371 -0.558; C -2.517 -0.243 -1.715; H -3.095 2.598 -1.628; H -3.660 3.264 -0.097; H -1.928 3.157 -0.426; H -3.844 0.814 0.007; H -2.617 1.357 1.131; H -2.875 0.501 -2.436; H -3.391 -0.824 -1.394; H -1.834 -0.911 -2.230; F 2.803 -0.910 0.042; H 2.415 0.206 0.007"}}, "rates": {"method": "Transition-state theory for this one path, with no tunnelling or recrossing, for a free precursor molecule in 100 Pa of the co-reactant. It's capped where the step or its reverse would outrun the collisions of hard spheres 5 Å across. Where the two bind by over about 90 kJ/mol, most of the precursor can be held as their complex, and reacts more slowly than this. It's the forward rate alone, in the high-pressure limit, so a small molecule at a reactor's pressure can be far slower, and a surface far faster. The rates aren't checked against measurements, and an error of 10 kJ/mol changes one 8-fold at 300 °C. The methods share their entropies, whose error can be tenfold too, and isn't in the spread.", "200 °C": {"log10_of_the_rate_per_s": {"ωB97M-V": 3.4, "PBE0-D3(BJ)": 3.6, "r²SCAN-D4": 4.7, "ωB97M(2)": 3.4}, "spread_across_methods_in_powers_of_ten": 1.3, "in_ωB97M-V": {"set_by": "the saddle", "ΔH_kJ_per_mol": -23, "log10_of_the_prefactor_of_exp(−ΔH/RT)_per_s": 0.9}}, "300 °C": {"log10_of_the_rate_per_s": {"ωB97M-V": 3.1, "PBE0-D3(BJ)": 3.2, "r²SCAN-D4": 4.1, "ωB97M(2)": 3.0}, "spread_across_methods_in_powers_of_ten": 1.1, "in_ωB97M-V": {"set_by": "the saddle", "ΔH_kJ_per_mol": -23, "log10_of_the_prefactor_of_exp(−ΔH/RT)_per_s": 1.0}}, "400 °C": {"log10_of_the_rate_per_s": {"ωB97M-V": 2.9, "PBE0-D3(BJ)": 3.0, "r²SCAN-D4": 3.8, "ωB97M(2)": 2.8}, "spread_across_methods_in_powers_of_ten": 0.9, "in_ωB97M-V": {"set_by": "the saddle", "ΔH_kJ_per_mol": -24, "log10_of_the_prefactor_of_exp(−ΔH/RT)_per_s": 1.0}}}, "species": [{"species": "Ta(NEtMe)5", "name": "pentakis(ethylmethylamido)tantalum", "formula": "C15H40N5Ta", "spin": "singlet", "starts_relaxed": {"by the learned potential": 60, "by DFT, until clearly higher": 2}, "in_PBE0-D3(BJ)": {"bonds_to_the_centre": [{"ligand": "NEtMe", "count": 4, "distances_Å": {"Ta–N": 2.04}, "bond_order": 0.92, "relaxed_force_constant_N_per_m": 271, "ligand's_intrinsic_charge_e": -0.31}, {"ligand": "NEtMe", "count": 1, "distances_Å": {"Ta–N": 1.977}, "bond_order": 1.01, "relaxed_force_constant_N_per_m": 355, "ligand's_intrinsic_charge_e": -0.25}], "angles_degrees": {"N–Ta–N": [86, 103, 104, 107, 146, 153]}, "centre's_charge_e": {"intrinsic": 1.52, "Bader": 2.68}, "dipole_moment_D": 0.83, "highest_filled_level_eV": -5.45, "orbital_gap_eV": 5.16, "zero_point_energy_kJ_per_mol": 1453.5, "entropy_at_298_K_J_per_mol_K": 787, "strongest_harmonic_infrared_bands_[cm⁻¹,km/mol]": [[1022, 457], [2963, 196], [2976, 413], [2999, 264], [3113, 177]], "atoms_Å": "Ta 0.000 0.000 0.000; C 2.064 3.113 -1.137; C 2.464 1.647 -1.044; N 1.814 0.933 0.040; C 2.551 1.132 1.272; H 0.997 3.201 -1.354; H 2.614 3.618 -1.934; H 2.265 3.648 -0.206; H 3.553 1.579 -0.918; H 2.224 1.162 -1.988; H 3.550 0.681 1.194; H 2.036 0.672 2.115; H 2.697 2.192 1.515; C -0.332 -0.128 3.898; C -1.186 0.359 2.737; N -0.415 1.026 1.703; C -0.196 2.415 2.003; H 0.225 0.693 4.355; H 0.387 -0.872 3.550; H -0.951 -0.585 4.674; H -1.967 1.034 3.119; H -1.719 -0.493 2.303; H 0.312 2.560 2.967; H -1.144 2.972 2.057; H 0.416 2.881 1.232; C 0.699 -2.359 -3.049; C 1.286 -1.064 -2.506; N 0.276 -0.147 -2.008; C -0.286 0.656 -3.059; H 0.180 -2.899 -2.255; H 1.481 -3.007 -3.451; H -0.017 -2.164 -3.851; H 1.881 -0.578 -3.294; H 1.992 -1.296 -1.703; H -1.071 1.303 -2.668; H -0.724 0.047 -3.862; H 0.474 1.301 -3.528; C 2.083 -3.550 0.394; C 1.544 -2.343 1.146; N 0.271 -1.846 0.654; C -0.816 -2.783 0.831; H 3.057 -3.834 0.797; H 2.203 -3.328 -0.667; H 1.425 -4.415 0.487; H 1.440 -2.602 2.211; H 2.275 -1.535 1.092; H -0.686 -3.690 0.230; H -1.763 -2.329 0.544; H -0.895 -3.090 1.884; C -2.946 2.452 -0.814; C -2.907 1.204 0.056; N -1.987 0.188 -0.421; C -2.626 -0.626 -1.435; H -3.202 2.218 -1.850; H -3.687 3.164 -0.442; H -1.971 2.946 -0.810; H -3.917 0.775 0.113; H -2.629 1.493 1.067; H -3.023 -0.035 -2.271; H -3.474 -1.176 -1.002; H -1.929 -1.352 -1.851"}}, {"species": "HF", "name": "hydrogen fluoride", "formula": "HF", "smiles": "F", "spin": "singlet"}, {"species": "TaF(NEtMe)4", "name": "tetrakis(ethylmethylamido)fluorotantalum", "formula": "C12H32FN4Ta", "spin": "singlet", "starts_relaxed": {"by the learned potential": 56, "by DFT, until clearly higher": 3}, "in_PBE0-D3(BJ)": {"bonds_to_the_centre": [{"ligand": "F", "count": 1, "distances_Å": {"Ta–F": 1.956}, "bond_order": 0.6, "relaxed_force_constant_N_per_m": 279, "ligand's_intrinsic_charge_e": -0.56}, {"ligand": "NEtMe", "count": 1, "distances_Å": {"Ta–N": 2.023}, "bond_order": 0.93, "relaxed_force_constant_N_per_m": 302, "ligand's_intrinsic_charge_e": -0.31}, {"ligand": "NEtMe", "count": 2, "distances_Å": {"Ta–N": 1.996}, "bond_order": 0.99, "relaxed_force_constant_N_per_m": 314, "ligand's_intrinsic_charge_e": -0.26}, {"ligand": "NEtMe", "count": 1, "distances_Å": {"Ta–N": 1.973}, "bond_order": 1.03, "relaxed_force_constant_N_per_m": 346, "ligand's_intrinsic_charge_e": -0.23}], "angles_degrees": {"F–Ta–N": [85, 87, 94, 175], "N–Ta–N": [91, 92, 118, 124]}, "centre's_charge_e": {"intrinsic": 1.63, "Bader": 2.77}, "dipole_moment_D": 2.39, "highest_filled_level_eV": -5.84, "orbital_gap_eV": 5.52, "zero_point_energy_kJ_per_mol": 1168.0, "entropy_at_298_K_J_per_mol_K": 718, "strongest_harmonic_infrared_bands_[cm⁻¹,km/mol]": [[907, 165], [1026, 238], [2967, 148], [2986, 228], [2994, 248]], "atoms_Å": "Ta 0.000 0.000 0.000; F 1.706 -0.929 -0.229; C -3.436 1.349 1.887; C -3.020 0.681 0.583; N -1.711 1.075 0.099; C -1.730 2.421 -0.435; H -2.743 1.090 2.690; H -3.463 2.437 1.800; H -4.434 1.018 2.181; H -3.027 -0.400 0.725; H -3.774 0.906 -0.187; H -2.482 2.522 -1.229; H -0.759 2.679 -0.860; H -1.963 3.170 0.331; C 1.430 -1.385 -3.398; C 1.212 -0.007 -2.796; N -0.002 0.097 -1.994; C -1.166 0.265 -2.836; H 1.575 -2.117 -2.602; H 2.319 -1.390 -4.033; H 0.583 -1.698 -4.012; H 2.077 0.245 -2.183; H 1.161 0.745 -3.595; H -2.068 0.354 -2.235; H -1.076 1.163 -3.461; H -1.301 -0.588 -3.512; C -1.641 -2.763 -0.919; C -1.471 -2.683 0.582; N -0.824 -1.472 1.024; C -0.746 -1.391 2.465; H -2.127 -3.701 -1.193; H -2.261 -1.944 -1.290; H -0.678 -2.717 -1.431; H -2.457 -2.763 1.067; H -0.891 -3.549 0.934; H -1.746 -1.411 2.921; H -0.253 -0.468 2.783; H -0.170 -2.228 2.878; C 2.606 2.867 -0.233; C 2.421 1.695 0.720; N 1.024 1.391 0.998; C 0.473 2.285 1.993; H 2.137 3.778 0.145; H 3.668 3.078 -0.382; H 2.166 2.640 -1.206; H 2.927 1.911 1.671; H 2.897 0.807 0.306; H 1.002 2.169 2.948; H 0.563 3.339 1.699; H -0.581 2.078 2.160"}}, {"species": "HNEtMe", "name": "ethylmethylamine", "formula": "C3H9N", "smiles": "CCNC", "spin": "singlet"}], "run_times": ["search over shapes, conformers and spins, with the learned potential OrbMol-v2, 4 runs (2 to 61 atoms): 10 to 1,913 s each on 4 vCPUs (AMD EPYC).", "PBE0-D3(BJ) relaxations and vibrations, in the DFT code, 2 runs (50 to 61 atoms): 1,493 to 1,507 s each on 32 vCPUs (AMD EPYC).", "single points in four functionals, with PBE0's charges and bond orders, in the DFT code, 3 runs (50 to 63 atoms): 374 to 631 s each on 32 vCPUs (AMD EPYC).", "PBE0-D3(BJ) relaxations and vibrations, in the DFT code, 2 runs (2 to 13 atoms): 4 to 25 s each on 4 vCPUs (AMD EPYC).", "single points in four functionals, with PBE0's charges and bond orders, in the DFT code, 2 runs (2 to 13 atoms): 9 to 39 s each on 4 vCPUs (AMD EPYC).", "PBE0 single points without and with spin–orbit coupling, in the DFT code, 2 runs (61 to 63 atoms): 50 to 61 s each on 32 vCPUs (AMD EPYC).", "PBE0 single points without and with spin–orbit coupling, in the DFT code, 2 runs (2 to 13 atoms): 3 to 6 s each on 4 vCPUs (AMD EPYC).", "PBE0 single points without and with spin–orbit coupling, in the DFT code (50 atoms): 69 s on 16 vCPUs (AMD EPYC).", "search for the saddle point, with the learned potential OrbMol-v2 (63 atoms): 8,243 s on 4 vCPUs (AMD EPYC).", "PBE0-D3(BJ) saddle search and vibrations, in the DFT code (63 atoms): 2,097 s on 32 vCPUs (AMD EPYC)."]}